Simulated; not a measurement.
{"formula": "Cs2PtO2", "space_group": "I4/mmm", "property": "refractive index and optical absorption", "method": {"name": "r²SCAN+rVV10 by independent particles, moved to HSE06's gap, without excitons, local fields, phonons or spin–orbit coupling", "program": "dft", "known_error": "We have no test on magnets, and in our tests on 54 other crystals with direct gaps over 1.2 eV, it missed the refractive index measured below the gap by 3% on average."}, "notes": ["In a magnet one shift for all transitions is crude, and those within an ion's own shell, which colour many such crystals, are missing. If p, d or f levels of Pt form a band edge, spin–orbit coupling mixes them, which can brighten a weak or forbidden transition, though not one that parity forbids, and can shrink the spread between polarisations.", "Spin–orbit coupling, which is left out, may change the gap and this spectrum.", "The onsets share the error of HSE06's gap. In our one test on a magnet of a 4d or 5d metal HSE06's gap was about 2 eV wider than the measured one, and in 44 magnetic insulators of 3d metals it missed by 0.7 eV on average.", "The remaining notes are on the crystal's structure and ground state.", "Without a U, the gap in r²SCAN+rVV10 of a compound with moments on an open d shell can be several times too narrow.", "With spin–orbit coupling a gap in r²SCAN+rVV10 is usually too narrow, so it needn't be nearer the real one than the gap without.", "The magnetic orders were compared without spin–orbit coupling, which is strong on Pt, and can change which is lowest.", "r²SCAN+rVV10 can choose the wrong magnetic order, or give one to a crystal that really has none."], "structure": {"cell": {"a": 4.414, "c": 13.782}, "sites": [["Cs", "4e", 0, 0, 0.3524], ["Pt", "2a", 0, 0, 0], ["O", "4e", 0, 0, 0.1336]], "relaxed_in": "r²SCAN+rVV10", "starting_structure": "a calculated one, made by putting other elements into a structure from the Materials Project or the Crystallography Open Database and relaxing it with the learned potential PET-OMat"}, "values": {"refractive_index_at_long_wavelengths": 1.93, "electronic_permittivity": 3.75, "refractive_index_at_589_nm": 2.0, "refractive_index_at_589_nm_by_polarisation": {"across c": 1.86, "along c": 2.29}, "birefringence_at_long_wavelengths": 0.354, "birefringence_at_589_nm": 0.429, "abbe_number": 15, "onset_of_direct_absorption_at_1_per_μm_eV": 2.94, "onset_above_band_gap_eV": 0.0, "onset_of_direct_absorption_at_10_per_μm_eV": 3.0, "direct_absorption_at_589_nm_per_μm": 0, "efficiency_of_an_ideal_solar_cell_0.5_μm_thick_by_direct_absorption_percent": 2.0}, "ground_state": {"method": "r²SCAN+rVV10", "program": "dft", "energy_above_hull_meV_per_atom": 0, "magnetic_order": "antiferromagnetic"}, "notes_on_the_results": {"notes": ["Every transition is moved up by 1.34 eV, which makes the least direct gap 2.94 eV, as in HSE06. That is also its band gap.", "The transition across r²SCAN+rVV10's least direct gap is forbidden or nearly so: its Kane energy 2|p|²/m is under 0.01 eV. The first transition at that point whose mean Kane energy is 1 eV or more lies 1.61 eV higher. But absorption is strong just above that gap, so the transition across the least direct gap doesn't describe the edge.", "Some polarisation reaches 1 per μm at 2.94 eV, and each has done so by 3.97 eV. But they don't all reach it at once until 4.90 eV. By axis, it is first reached at 2.94 eV across c and 3.96 eV along c.", "Up to 10 eV, the mean ε₂, smoothed by 0.1 eV, has peaks of 0.46 at 3.0 eV, 12 at 4.6 eV and 4.3 at 6.2 eV.", "The mean indices, the absorption, its onsets and the efficiency are from n and k averaged over the three principal polarisations, whose permittivities are the eigenvalues of the complex tensor. The electronic permittivity is the mean of those eigenvalues in the static limit, and so needn't be the mean index squared.", "Sunlight (AM1.5G) offers 2.2 mA/cm² above the band gap of 2.94 eV, of which a film 500 nm thick on a mirror, with no reflection at its front, absorbs 0.8. With only the radiative loss of a perfect absorber with that gap, a film's efficiency would be 2.0%."]}, "run_times": {"this_property": ["HSE06 single point with band energies (10 atoms, 30 k-points, bands at 5 k-points, spin-polarised): 62 s on 16 vCPUs (Intel Xeon).", "r²SCAN+rVV10 single point with independent-particle optics (10 atoms, 144 k-points, 72-point k-mesh for the optics, 107 bands, k·p interpolation between the k-points, spin-polarised): 27 s on 16 vCPUs (AMD EPYC).", "r²SCAN+rVV10 single point with independent-particle optics (10 atoms, 144 k-points, 1 k-point for the optics, 29 empty bands, spin-polarised): 40 s on 16 vCPUs (Intel Xeon).", "Together these used 34 vCPU-minutes."]}}